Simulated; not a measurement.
{"formula": "Hg2InCl", "space_group": "Cmcm", "property": "orbital make-up of the electronic states", "method": {"name": "r²SCAN+rVV10, with Löwdin's projections of the states", "program": "our DFT code", "known_error": "In our tests on 61 crystals, our DFT code and VASP agreed within 0.05 eV on a centre and 1 point on a share nine times in ten, but another choice of orbitals often changes a share by 10 to 60% of itself, and typically moves a centre by 0.1 eV, or by 0.3 for an early metal's d and 0.7 for a metal's p."}, "notes": ["Our DFT code projects the states on free atoms' orbitals, made orthogonal by Löwdin's method, and our own script averages over energy, so counts and shares are approximate.", "A shell's centre is the mean energy of the middle 80% of its filled states, over all its element's atoms, and its marks are the means around their 10% and 90% points. Its count includes its share of the bonds, so a formally empty shell has one too.", "Energies are from the Fermi level, and states are counted down to −17 eV. A shell may have gaps between its marks, so its centre is a mean and needn't be a level. Weight in a distant band can pull a mark far out, and the centre too.", "Densities of states are of both spins, and are converged to about 5%, except beside narrow peaks and in dips. Those at the Fermi level are averaged over about 0.1 eV, so beside a steep edge they take in its tail.", "These states are calculated without spin–orbit coupling, which would split Hg 5d and In 5p."], "caution": "Some of these results are doubtful; see the notes after them.", "values": {"filled_shells": {"Hg 5d": {"electrons_per_atom": 10.0, "centre_eV": -7.21, "lower_mark_eV": -8.0, "upper_mark_eV": -6.5}, "In 5s": {"electrons_per_atom": 1.8, "centre_eV": -3.88, "lower_mark_eV": -7.2, "upper_mark_eV": -1.3}, "In 5p": {"electrons_per_atom": 1.2, "centre_eV": null, "lower_mark_eV": null, "upper_mark_eV": -2.0}, "Cl 3p": {"electrons_per_atom": 5.4, "centre_eV": -4.45, "lower_mark_eV": -6.1, "upper_mark_eV": -2.8}}, "states_at_the_fermi_level_per_eV_per_atom": 0.13, "mean_states_per_eV_per_atom_in_ranges_from_the_fermi_level": {"−1.5 to 0 eV": 0.18, "−0.3 to 0 eV": 0.11, "0 to 0.3 eV": 0.15, "0 to 1.5 eV": 0.31}, "shares_at_the_fermi_level_percent": {"In 5p": 15, "Cl 3p": 4, "In 5s": 4, "Hg 5d": 1, "the rest": 77}, "states_at_the_fermi_level_per_eV_per_atom_of_its_element": {"Hg 5d": 0.003, "In 5s": 0.019, "In 5p": 0.075, "Cl 3p": 0.021}}, "structure": {"cell": {"a": 4.189, "b": 23.169, "c": 4.405}, "sites": [["Hg", "4c", 0, 0.0605, 0.25], ["Hg", "4c", 0, 0.4408, 0.25], ["In", "4c", 0, 0.8255, 0.25], ["Cl", "4c", 0, 0.7045, 0.25]], "relaxed_in": "r²SCAN+rVV10", "starting_structure": "a calculated one from the Alexandria database"}, "ground_state": {"method": "r²SCAN+rVV10", "program": "our DFT code", "energy_above_hull_meV_per_atom": 27, "magnetic_order": "none"}, "notes_on_the_results": {"notes": ["Part of In 5p lies far down, among the s bands, which pull its lower mark down to −14.7 eV, and can pull its centre too, which comes out at −5.50 eV, so neither is given as a value.", "Within 1.5 eV of the Fermi level the density of states, per eV and atom and averaged over about 0.1 eV, is highest (0.48) at the lower end of that range. Within 1.5 eV of the Fermi level it is lowest (0.061) at −0.60 eV.", "The rest of the states lies in shells that aren't named, such as most elements' outer s, or in no orbital, as between the atoms. At the Fermi level it is so large that the named shells are a poor description. Most metals' empty p shells aren't projected on, so their neighbours' counts and shares take in part of that weight."]}, "run_times": {"this_property": ["Our DFT code, r²SCAN+rVV10 single point with density of states (8 atoms, 648 k-points, 3,840-point k-mesh for the density of states): 55 s on 16 vCPUs (Intel Xeon)."]}}